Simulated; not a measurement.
{"material": "YNi on GaN(0001)", "family": "contacts to nitride semiconductors", "design": {"semiconductor": "GaN", "face": "(0001)", "contact": "YNi"}, "name": "YNi on GaN(0001)", "semiconductor": "GaN", "semiconductor_face": "(0001)", "contact": "YNi", "contact_structure": "relaxed from COD 2106095", "contact_space_group": "Pnma", "spin": "none, so any magnetic order is left out", "terminating_element": null, "segregated_element": null, "method": "Periodic cells of alternating semiconductor and contact, each with two interfaces and its own orientation of the contact, which takes the strain. The learned potential PET-MAD chose each cell's endings and arrangement. Our DFT code then relaxed all but the semiconductor's middle in r²SCAN (PAW, 480 eV). A barrier joins r²SCAN's Fermi level to the bulk's HSE06 band edges through the electrostatic potential in that middle, with spin–orbit coupling in the valence edge. It is the named face's, and the interface energy is the mean of that face's and the opposite one's. The interface energy is against the bulk semiconductor and the strained contact, whose strain energy is the learned potential's, at the chemical potentials given, which are in the middle of any range that is left free, and against the pure element for any added atoms. That with no reservoir has each cell at the potentials that favour it least, of those that the two crystals allow. A relaxation has settled once its forces are under 0.12 eV/Å and the next step promises under 0.03 eV, or once they are under 0.35 eV/Å and two steps have gained under 0.03 eV.", "check_against_measurements": {"summary": "This method failed its comparison with measurements on such contacts. Against published electron barriers of 13 contacts on GaN and AlN, it was 1.16 eV off (root mean square), though studies of n-type and p-type layers differ by more than that among themselves. Within one study, the difference between two contacts was 1.00 eV off, which is worse than the 0.42 eV of predicting none. AlGaN₂, BN, most compounds and interface energies are unchecked. That comparison came before the search was made to favour stoichiometric faces, and a rerun of most of its cases was still worse than predicting none. The calculated gaps of GaN and AlN are 3.15 and 5.61 eV, against a measured 3.43 (Liu et al., MRS Proceedings) and 6.02 (Physical Review B 82, 075208, 2010). So these values are this method's, and aren't known to be a real contact's.", "properties": {}}, "notes": ["on this polar face the barrier is rough, as the potential's slope in the semiconductor's middle is followed in a straight line to the face", "every interface is clean and at 0 K; the search lets the outer 3 to 4 Å of each crystal mix, which for a reactive metal can take up most or all of the contact, as that may be only 11 Å thick", "the search is short and can miss the lowest arrangement, and the barriers have no image lowering or band bending", "the k-mesh is shifted to leave out the zone's centre, so states at a band's very edge aren't sampled; a negative barrier means that the Fermi level lies in the band, and its size is rough", "VASP supplied the band edges' small steps from the k-mesh to the true extrema, and the spin–orbit shift", "in choosing the cells, any more or less N than a stoichiometric face has was priced at whichever end of the semiconductor's range of chemical potentials favours it least", "the search could add or remove outer atoms, so the element that meets the contact needn't be the one that usually ends this face"], "caution": "Some of these results are doubtful; see the notes after them.", "electron_barrier_eV": 0.78, "hole_barrier_eV": 2.37, "hse06_band_gap_eV": 3.15, "interface_energy_J_per_m2": 0.02, "interface_energy_with_no_reservoir_J_per_m2": 0.5, "values_are": "means over the cells", "cells_without_a_result": 0, "barrier_standard_error_eV": 0.44, "barrier_standard_error_is": "from these cells' scatter", "chemical_potentials_against_the_elements_eV": {"Ga": -0.65, "N": -0.65, "Y": -0.39, "Ni": -0.39}, "cells": [{"contact_face": "(001)", "contact_strains_percent": [3.6, 1.6], "area_angstrom2": 61.6, "formula": "Ga61N63Ni18Y20", "electron_barrier_eV": 1.22, "hole_barrier_eV": 1.93, "interface_energy_J_per_m2": 0.14, "rough_electron_barrier_at_the_opposite_face_eV": 0.48, "k_mesh": [4, 4, 1], "largest_force_eV_per_angstrom": 0.095, "relaxation_settled": true, "thickest_mixed_layer_angstrom": 1.2, "contact_atoms": 38, "contact_atoms_over_3.6_angstrom_from_the_semiconductors": 22, "structure_from_the_learned_potential": {"lattice_angstrom": [[-1.594, 8.284, 0.0], [-6.377, -5.523, 0.0], [-2.452, -0.415, 35.993]], "species": ["Y", "Y", "Ni", "Ni", "Ni", "Ni", "N", "Y", "Y", "Y", "Y", "N", "N", "N", "N", "N", "N", "N", "Ga", "Ga", "Ga", "Ga", "Ga", "Ga", "Ga", "N", "N", "N", "N", "N", "N", "N", "Ga", "Ga", "Ga", "Ga", "Ga", "Ga", "Ga", "N", "N", "N", "N", "N", "N", "N", "Ga", "Ga", "Ga", "Ga", "Ga", "Ga", "Ga", "N", "N", "N", "N", "N", "N", "N", "Ga", "Ga", "Ga", "Ga", "Ga", "Ga", "Ga", "N", "N", "N", "N", "N", "N", "N", "Ga", "Ga", "Ga", "Ga", "Ga", "Ga", "Ga", "N", "N", "N", "N", "N", "N", "N", "Ga", "Ga", "Ga", "Ga", "Ga", "Ga", "Ga", "N", "N", "N", "N", "N", "N", "N", "Ga", "Ga", "Ga", "Ga", "Ga", "Ga", "Ga", "N", "N", "N", "N", "Ga", "N", "Ga", "Ga", "N", "Ga", "Ga", "Ga", "N", "Ga", "N", "N", "Ga", "N", "N", "Ga", "Ga", "N", "Ga", "Ga", "Y", "Y", "Ni", "N", "Y", "Y", "Ni", "Ni", "Ni", "Ni", "Ni", "Y", "Y", "Y", "Y", "Ni", "Ni", "Ni", "Ni", "Y", "Y", "Y", "Y", "Ni", "Ni", "Ni", "Ni", "Y", "Y"], "cartesian_positions_angstrom": [[-6.243, -0.465, -15.149], [-5.571, -4.751, -15.161], [-2.488, 6.636, -14.886], [-1.596, 2.481, -14.83], [-2.355, 4.498, -13.959], [-1.474, 0.374, -13.854], [-4.971, -0.532, -13.357], [-3.983, 1.446, -12.756], [-3.25, -1.815, -12.703], [-6.606, -2.164, -12.388], [-1.479, 6.632, -12.237], [-4.783, -2.732, -10.891], [-3.201, 5.63, -10.852], [-4.716, 2.682, -10.794], [-3.218, 0.024, -10.839], [-6.47, -0.022, -10.741], [-1.543, 2.756, -10.651], [-7.925, 2.709, -10.637], [-4.769, 4.552, -10.193], [-4.815, -0.875, -10.086], [-3.119, 1.849, -9.991], [-6.325, -3.761, -10.003], [-1.647, -0.843, -10.008], [-1.682, 4.6, -9.988], [-6.278, 1.853, -9.971], [-4.778, 4.598, -8.205], [-4.787, -0.92, -8.145], [-3.175, 1.835, -8.077], [-6.352, -3.687, -8.084], [-1.614, -0.906, -8.089], [-6.352, 1.835, -8.064], [-1.619, 4.61, -8.076], [-4.755, -2.761, -7.48], [-4.765, 2.784, -7.452], [-3.218, 5.528, -7.46], [-6.377, -0.01, -7.448], [-1.577, 2.759, -7.441], [-3.208, 0.0, -7.435], [-7.966, 2.752, -7.442], [-4.773, -2.761, -5.533], [-6.375, -0.005, -5.511], [-3.195, 0.0, -5.505], [-4.777, 2.771, -5.514], [0.001, -0.004, -5.507], [-1.588, 2.76, -5.506], [-3.196, 5.524, -5.52], [-6.368, -3.681, -4.865], [-1.597, 4.604, -4.864], [-4.784, -0.925, -4.859], [-6.371, 1.84, -4.864], [-1.596, -0.92, -4.861], [-3.186, 1.844, -4.861], [-4.782, 4.606, -4.858], [-6.377, -3.682, -2.917], [-1.594, 4.602, -2.917], [-4.783, -0.92, -2.917], [-6.377, 1.841, -2.917], [-1.594, -0.92, -2.917], [-3.188, 1.841, -2.917], [-4.783, 4.602, -2.917], [-4.783, -2.761, -2.277], [-6.377, 0.0, -2.277], [-3.188, 0.0, -2.277], [-4.783, 2.761, -2.277], [0.0, 0.0, -2.277], [-1.594, 2.761, -2.277], [-3.188, 5.522, -2.277], [-4.783, -2.761, -0.32], [-6.377, 0.0, -0.32], [-3.188, 0.0, -0.32], [-4.783, 2.761, -0.32], [0.0, 0.0, -0.32], [-1.594, 2.761, -0.32], [-3.188, 5.522, -0.32], [-6.377, -3.682, 0.32], [-1.594, 4.602, 0.32], [-4.783, -0.92, 0.32], [-6.377, 1.841, 0.32], [-1.594, -0.92, 0.32], [-3.188, 1.841, 0.32], [-4.783, 4.602, 0.32], [-6.377, -3.682, 2.277], [-1.594, 4.602, 2.277], [-4.783, -0.92, 2.277], [-6.377, 1.841, 2.277], [-1.594, -0.92, 2.277], [-3.188, 1.841, 2.277], [-4.783, 4.602, 2.277], [-4.783, -2.761, 2.917], [-6.377, 0.0, 2.917], [-3.188, 0.0, 2.917], [-4.783, 2.761, 2.917], [0.0, 0.0, 2.917], [-1.594, 2.761, 2.917], [-3.188, 5.522, 2.917], [-4.788, -2.766, 4.88], [-6.38, -0.001, 4.879], [-3.184, -0.001, 4.874], [-4.792, 2.762, 4.865], [0.004, -0.004, 4.885], [-1.592, 2.766, 4.873], [-3.188, 5.521, 4.875], [-6.385, -3.685, 5.518], [-1.597, 4.604, 5.518], [-4.783, -0.92, 5.494], [-6.369, 1.836, 5.522], [-1.59, -0.925, 5.505], [-3.196, 1.852, 5.476], [-4.782, 4.598, 5.499], [-4.777, -0.914, 7.449], [-4.784, 4.602, 7.45], [-6.36, 1.82, 7.49], [-1.607, 4.605, 7.487], [-3.189, 0.015, 8.056], [-6.399, -3.688, 7.489], [-4.794, 2.756, 8.171], [-3.204, 5.521, 8.114], [-3.212, 1.867, 7.416], [-4.791, -2.748, 8.07], [-6.372, -0.028, 8.131], [-1.63, 2.758, 8.108], [-1.585, -0.926, 7.478], [-7.943, 2.746, 8.126], [-4.692, -2.82, 9.982], [-6.393, -0.255, 10.049], [-3.3, 1.328, 10.289], [-1.875, 2.691, 10.07], [-7.915, 2.618, 10.057], [-1.647, -0.819, 10.582], [-4.835, 4.213, 10.368], [-3.277, 5.486, 10.168], [-4.87, -1.142, 10.881], [-1.677, 4.521, 10.772], [-6.452, -3.674, 11.106], [-6.298, 1.622, 11.269], [-3.328, -0.057, 12.254], [-4.968, 3.675, 12.291], [-3.859, 5.771, 12.824], [-3.054, 2.52, 12.99], [-5.072, -1.973, 13.193], [-1.03, 0.166, 13.071], [-1.115, 4.536, 13.18], [-7.728, 1.239, 14.183], [-6.918, -3.043, 14.21], [-6.182, 3.673, 14.201], [-5.152, 0.047, 14.514], [-1.795, 0.247, 15.562], [-2.383, 4.549, 15.693], [-3.415, -2.192, 15.498], [-4.066, 2.224, 15.742], [-5.018, 4.071, 16.937], [-4.239, -0.091, 17.132], [-6.634, 1.624, 17.066], [-5.819, -2.587, 16.911], [-2.357, -1.907, 18.244], [-3.12, 2.264, 18.32], [-0.672, 0.562, 18.266], [-1.327, 4.736, 18.255], [-7.773, 1.406, 19.479], [-6.96, -2.836, 19.393], [-6.185, 3.827, 19.819], [-5.322, -0.342, 19.851]]}, "structure_relaxed_in_r2scan": {"lattice_angstrom": [[-1.594, 8.284, 0.0], [-6.377, -5.523, 0.0], [-2.524, -0.447, 36.02]], "species": ["Y", "Y", "Ni", "Ni", "Ni", "Ni", "N", "Y", "Y", "Y", "Y", "N", "N", "N", "N", "N", "N", "N", "Ga", "Ga", "Ga", "Ga", "Ga", "Ga", "Ga", "N", "N", "N", "N", "N", "N", "N", "Ga", "Ga", "Ga", "Ga", "Ga", "Ga", "Ga", "N", "N", "N", "N", "N", "N", "N", "Ga", "Ga", "Ga", "Ga", "Ga", "Ga", "Ga", "N", "N", "N", "N", "N", "N", "N", "Ga", "Ga", "Ga", "Ga", "Ga", "Ga", "Ga", "N", "N", "N", "N", "N", "N", "N", "Ga", "Ga", "Ga", "Ga", "Ga", "Ga", "Ga", "N", "N", "N", "N", "N", "N", "N", "Ga", "Ga", "Ga", "Ga", "Ga", "Ga", "Ga", "N", "N", "N", "N", "N", "N", "N", "Ga", "Ga", "Ga", "Ga", "Ga", "Ga", "Ga", "N", "N", "N", "N", "Ga", "N", "Ga", "Ga", "N", "Ga", "Ga", "Ga", "N", "Ga", "N", "N", "Ga", "N", "N", "Ga", "Ga", "N", "Ga", "Ga", "Y", "Y", "Ni", "N", "Y", "Y", "Ni", "Ni", "Ni", "Ni", "Ni", "Y", "Y", "Y", "Y", "Ni", "Ni", "Ni", "Ni", "Y", "Y", "Y", "Y", "Ni", "Ni", "Ni", "Ni", "Y", "Y"], "cartesian_positions_angstrom": [[-6.144, -0.465, -15.158], [-5.527, -4.722, -15.167], [-2.4, 6.648, -14.943], [-1.492, 2.501, -14.912], [-2.282, 4.484, -13.967], [-1.47, 0.382, -13.883], [-4.966, -0.518, -13.314], [-3.966, 1.45, -12.771], [-3.248, -1.82, -12.737], [-6.597, -2.15, -12.394], [-1.483, 6.636, -12.275], [-4.791, -2.734, -10.885], [-3.213, 5.634, -10.826], [-4.723, 2.679, -10.779], [-3.223, 0.025, -10.808], [-6.486, -0.025, -10.728], [-1.545, 2.76, -10.641], [-7.934, 2.704, -10.639], [-4.778, 4.552, -10.208], [-4.82, -0.878, -10.1], [-3.127, 1.847, -10.0], [-6.333, -3.762, -10.019], [-1.653, -0.847, -10.012], [-1.694, 4.603, -9.994], [-6.292, 1.848, -9.982], [-4.784, 4.596, -8.195], [-4.794, -0.921, -8.135], [-3.178, 1.834, -8.07], [-6.357, -3.691, -8.085], [-1.615, -0.908, -8.076], [-6.358, 1.832, -8.058], [-1.625, 4.608, -8.066], [-4.761, -2.764, -7.487], [-4.769, 2.78, -7.459], [-3.223, 5.525, -7.464], [-6.383, -0.013, -7.454], [-1.58, 2.757, -7.45], [-3.212, -0.002, -7.441], [-7.969, 2.751, -7.448], [-4.776, -2.762, -5.529], [-6.378, -0.006, -5.507], [-3.198, -0.0, -5.5], [-4.779, 2.77, -5.511], [-0.001, -0.005, -5.503], [-1.589, 2.759, -5.505], [-3.199, 5.523, -5.514], [-6.37, -3.683, -4.869], [-1.6, 4.602, -4.868], [-4.787, -0.927, -4.863], [-6.373, 1.839, -4.868], [-1.599, -0.921, -4.865], [-3.188, 1.843, -4.865], [-4.786, 4.605, -4.861], [-6.377, -3.682, -2.917], [-1.594, 4.602, -2.917], [-4.783, -0.92, -2.917], [-6.377, 1.841, -2.917], [-1.594, -0.92, -2.917], [-3.188, 1.841, -2.917], [-4.783, 4.602, -2.917], [-4.783, -2.761, -2.277], [-6.377, 0.0, -2.277], [-3.188, 0.0, -2.277], [-4.783, 2.761, -2.277], [0.0, 0.0, -2.277], [-1.594, 2.761, -2.277], [-3.188, 5.522, -2.277], [-4.783, -2.761, -0.32], [-6.377, 0.0, -0.32], [-3.188, 0.0, -0.32], [-4.783, 2.761, -0.32], [0.0, 0.0, -0.32], [-1.594, 2.761, -0.32], [-3.188, 5.522, -0.32], [-6.377, -3.682, 0.32], [-1.594, 4.602, 0.32], [-4.783, -0.92, 0.32], [-6.377, 1.841, 0.32], [-1.594, -0.92, 0.32], [-3.188, 1.841, 0.32], [-4.783, 4.602, 0.32], [-6.377, -3.682, 2.277], [-1.594, 4.602, 2.277], [-4.783, -0.92, 2.277], [-6.377, 1.841, 2.277], [-1.594, -0.92, 2.277], [-3.188, 1.841, 2.277], [-4.783, 4.602, 2.277], [-4.783, -2.761, 2.917], [-6.377, 0.0, 2.917], [-3.188, 0.0, 2.917], [-4.783, 2.761, 2.917], [0.0, 0.0, 2.917], [-1.594, 2.761, 2.917], [-3.188, 5.522, 2.917], [-4.791, -2.758, 4.871], [-6.382, 0.002, 4.873], [-3.185, 0.005, 4.867], [-4.795, 2.767, 4.855], [0.003, -0.0, 4.877], [-1.594, 2.769, 4.866], [-3.186, 5.526, 4.866], [-6.387, -3.682, 5.518], [-1.599, 4.606, 5.521], [-4.783, -0.912, 5.5], [-6.37, 1.839, 5.525], [-1.592, -0.92, 5.509], [-3.2, 1.858, 5.48], [-4.783, 4.605, 5.495], [-4.775, -0.903, 7.452], [-4.784, 4.619, 7.431], [-6.36, 1.822, 7.482], [-1.61, 4.606, 7.485], [-3.186, 0.032, 8.067], [-6.401, -3.682, 7.48], [-4.799, 2.781, 8.175], [-3.203, 5.526, 8.118], [-3.217, 1.879, 7.412], [-4.791, -2.743, 8.068], [-6.376, -0.029, 8.141], [-1.633, 2.76, 8.112], [-1.587, -0.92, 7.473], [-7.941, 2.748, 8.125], [-4.69, -2.818, 9.972], [-6.408, -0.273, 10.06], [-3.257, 1.254, 10.322], [-1.87, 2.653, 10.071], [-7.896, 2.603, 10.046], [-1.605, -0.848, 10.63], [-4.841, 4.222, 10.357], [-3.274, 5.466, 10.155], [-4.891, -1.155, 10.908], [-1.687, 4.495, 10.781], [-6.436, -3.697, 11.087], [-6.283, 1.611, 11.272], [-3.336, -0.099, 12.26], [-4.962, 3.656, 12.266], [-3.893, 5.746, 12.835], [-3.046, 2.495, 12.983], [-5.085, -2.005, 13.17], [-1.001, 0.109, 13.042], [-1.129, 4.54, 13.151], [-7.691, 1.197, 14.125], [-6.909, -3.015, 14.26], [-6.196, 3.641, 14.176], [-5.132, -0.02, 14.514], [-1.752, 0.238, 15.55], [-2.356, 4.517, 15.693], [-3.384, -2.208, 15.549], [-4.051, 2.143, 15.774], [-4.991, 4.059, 16.882], [-4.189, -0.103, 17.092], [-6.625, 1.607, 17.066], [-5.8, -2.648, 16.923], [-2.335, -1.951, 18.259], [-3.094, 2.265, 18.316], [-0.656, 0.547, 18.282], [-1.294, 4.717, 18.247], [-7.767, 1.354, 19.478], [-6.947, -2.836, 19.388], [-6.201, 3.784, 19.867], [-5.276, -0.342, 19.823]]}}, {"contact_face": "(100)", "contact_strains_percent": [4.4, 0.6], "area_angstrom2": 70.4, "formula": "Ga63N68Ni18Y25", "electron_barrier_eV": 0.35, "hole_barrier_eV": 2.81, "interface_energy_J_per_m2": -0.09, "rough_electron_barrier_at_the_opposite_face_eV": 0.27, "depth_of_the_deepest_atom_whose_bonding_differs_from_the_bulks_angstrom": 5.3, "k_mesh": [6, 2, 1], "largest_force_eV_per_angstrom": 0.142, "relaxation_settled": false, "thickest_mixed_layer_angstrom": 0.9, "contact_atoms": 43, "contact_atoms_over_3.6_angstrom_from_the_semiconductors": 25, "structure_from_the_learned_potential": {"lattice_angstrom": [[0.0, 5.523, 0.0], [-12.754, 0.0, 0.0], [-1.648, -0.571, 34.208]], "species": ["Ni", "Ni", "Ni", "Ni", "Ni", "Ni", "Y", "Y", "Y", "Y", "Y", "Y", "N", "N", "N", "N", "N", "N", "N", "N", "Ga", "Ga", "Ga", "Y", "Ga", "Ga", "Ga", "Ga", "N", "N", "N", "N", "N", "N", "N", "N", "Ga", "Ga", "Ga", "Ga", "Ga", "Ga", "Ga", "Ga", "N", "N", "N", "N", "N", "N", "N", "N", "Ga", "Ga", "Ga", "Ga", "Ga", "Ga", "Ga", "Ga", "N", "N", "N", "N", "N", "N", "N", "N", "Ga", "Ga", "Ga", "Ga", "Ga", "Ga", "Ga", "Ga", "N", "N", "N", "N", "N", "N", "N", "N", "Ga", "Ga", "Ga", "Ga", "Ga", "Ga", "Ga", "Ga", "N", "N", "N", "N", "N", "N", "N", "N", "Ga", "Ga", "Ga", "Ga", "Ga", "Ga", "Ga", "Ga", "N", "N", "N", "N", "N", "N", "N", "N", "Ga", "Ga", "Ga", "Ga", "Ga", "Ga", "Ga", "Ga", "Ga", "N", "Ga", "N", "Ga", "N", "N", "N", "Ga", "Ga", "N", "Ga", "Ga", "N", "N", "Ga", "N", "Y", "N", "N", "Y", "N", "Y", "Y", "Y", "Y", "Ni", "Ni", "Ni", "Ni", "Ni", "Ni", "Y", "Y", "Y", "Y", "Y", "Y", "Ni", "Ni", "Ni", "Ni", "Ni", "Ni", "Y", "Y", "Y", "Y", "Y", "Y"], "cartesian_positions_angstrom": [[-7.934, 4.891, -14.727], [-12.143, 4.894, -14.694], [-3.743, 4.879, -14.62], [-5.833, 0.81, -14.348], [-10.023, 0.848, -14.365], [-1.582, 0.988, -14.307], [-1.552, 3.85, -13.068], [-10.024, 3.846, -13.013], [-5.901, 3.783, -12.887], [-12.157, 1.14, -12.63], [-3.763, 1.121, -12.57], [-7.853, 0.924, -12.544], [-11.383, 2.823, -11.059], [-9.532, 5.249, -11.049], [-7.791, 2.698, -11.033], [-6.346, 5.44, -10.898], [-4.727, 2.752, -10.87], [-1.658, 2.874, -10.795], [-0.039, 0.092, -10.719], [-3.186, 0.078, -10.668], [-11.245, 4.573, -10.169], [-7.915, 4.462, -10.161], [-6.258, 1.789, -10.127], [-9.651, 1.784, -10.095], [-4.735, 4.588, -10.079], [-1.613, 4.692, -10.027], [-0.136, 1.964, -10.022], [-3.148, 1.949, -9.955], [-7.973, 4.566, -8.204], [-11.146, 4.594, -8.2], [-6.371, 1.822, -8.187], [-4.783, 4.592, -8.143], [0.002, 1.881, -8.11], [-1.59, 4.625, -8.095], [-3.183, 1.869, -8.06], [-9.569, 1.827, -7.928], [-6.383, 5.506, -7.498], [-12.738, 0.016, -7.479], [-3.195, 0.006, -7.451], [-4.8, 2.766, -7.45], [-9.556, 5.479, -7.44], [-7.948, 2.746, -7.438], [-1.591, 2.799, -7.412], [-11.164, 2.784, -7.404], [-9.559, -0.028, -5.511], [-11.17, 2.774, -5.488], [-6.381, -0.002, -5.552], [-7.948, 2.763, -5.51], [-3.194, 0.003, -5.516], [-4.79, 2.762, -5.52], [0.01, 0.008, -5.535], [-1.594, 2.769, -5.493], [-11.162, 4.609, -4.847], [-0.003, 1.842, -4.852], [-7.96, 4.597, -4.854], [-9.559, 1.836, -4.876], [-4.787, 4.604, -4.864], [-6.37, 1.832, -4.858], [-1.591, 4.616, -4.86], [-3.193, 1.844, -4.859], [-11.16, 4.602, -2.917], [0.0, 1.841, -2.917], [-7.971, 4.602, -2.917], [-9.565, 1.841, -2.917], [-4.783, 4.602, -2.917], [-6.377, 1.841, -2.917], [-1.594, 4.602, -2.917], [-3.188, 1.841, -2.917], [-9.565, 0.0, -2.277], [-11.16, 2.761, -2.277], [-6.377, 0.0, -2.277], [-7.971, 2.761, -2.277], [-3.188, 0.0, -2.277], [-4.783, 2.761, -2.277], [0.0, 0.0, -2.277], [-1.594, 2.761, -2.277], [-9.565, 0.0, -0.32], [-11.16, 2.761, -0.32], [-6.377, 0.0, -0.32], [-7.971, 2.761, -0.32], [-3.188, 0.0, -0.32], [-4.783, 2.761, -0.32], [0.0, 0.0, -0.32], [-1.594, 2.761, -0.32], [-11.16, 4.602, 0.32], [0.0, 1.841, 0.32], [-7.971, 4.602, 0.32], [-9.565, 1.841, 0.32], [-4.783, 4.602, 0.32], [-6.377, 1.841, 0.32], [-1.594, 4.602, 0.32], [-3.188, 1.841, 0.32], [-11.16, 4.602, 2.277], [0.0, 1.841, 2.277], [-7.971, 4.602, 2.277], [-9.565, 1.841, 2.277], [-4.783, 4.602, 2.277], [-6.377, 1.841, 2.277], [-1.594, 4.602, 2.277], [-3.188, 1.841, 2.277], [-9.565, 0.0, 2.917], [-11.16, 2.761, 2.917], [-6.377, 0.0, 2.917], [-7.971, 2.761, 2.917], [-3.188, 0.0, 2.917], [-4.783, 2.761, 2.917], [0.0, 0.0, 2.917], [-1.594, 2.761, 2.917], [-9.593, -0.038, 4.957], [-11.122, 2.778, 4.892], [-6.432, 0.002, 4.878], [-7.963, 2.724, 4.927], [-3.174, 0.019, 4.834], [-4.789, 2.777, 4.861], [0.008, 0.018, 4.901], [-1.595, 2.773, 4.854], [-11.211, 4.598, 5.594], [0.014, 1.87, 5.575], [-8.0, 4.549, 5.546], [-9.557, 1.805, 5.557], [-4.791, 4.622, 5.487], [-6.336, 1.845, 5.535], [-1.583, 4.613, 5.448], [-3.202, 1.863, 5.441], [-3.514, 5.282, 7.599], [-3.146, 1.711, 7.41], [-1.414, 2.539, 7.761], [-1.738, 4.483, 7.446], [-6.087, 5.246, 7.638], [-6.206, 1.692, 7.532], [-4.903, 4.471, 8.999], [-7.895, 4.41, 7.634], [-11.491, 2.453, 7.778], [-4.586, 2.464, 8.509], [-0.097, 1.809, 9.106], [-0.376, 5.379, 8.495], [-7.874, 2.433, 8.236], [-11.366, 4.49, 7.744], [-9.624, 1.686, 7.594], [-9.618, 5.33, 8.246], [-3.613, 2.06, 10.296], [-3.339, 4.341, 10.627], [-1.032, 4.837, 10.347], [-7.409, 2.228, 10.182], [-7.342, 4.436, 10.396], [-9.521, 5.123, 10.18], [-11.564, 4.212, 10.616], [-1.364, 1.52, 11.04], [-9.242, 1.491, 11.367], [-5.474, 1.696, 11.502], [-1.05, 4.444, 12.421], [-5.393, 4.523, 12.704], [-9.535, 4.403, 12.572], [-11.692, 0.268, 12.996], [-3.294, 0.208, 13.143], [-7.428, 0.209, 13.124], [-3.159, 3.099, 14.047], [-7.51, 3.085, 14.108], [-11.74, 3.061, 13.927], [-1.078, 0.305, 14.889], [-5.322, 0.38, 15.087], [-9.63, 0.299, 14.947], [-1.076, 3.028, 16.016], [-5.317, 3.085, 16.042], [-9.627, 3.014, 16.043], [-3.189, 1.646, 16.504], [-7.491, 1.607, 16.505], [-11.725, 1.649, 16.415], [-3.195, 4.338, 17.558], [-7.475, 4.304, 17.498], [-11.725, 4.33, 17.472], [-1.064, 1.627, 18.398], [-5.354, 1.647, 18.453], [-9.596, 1.627, 18.429]]}, "structure_relaxed_in_r2scan": {"lattice_angstrom": [[0.0, 5.523, 0.0], [-12.754, 0.0, 0.0], [-1.265, -0.37, 34.201]], "species": ["Ni", "Ni", "Ni", "Ni", "Ni", "Ni", "Y", "Y", "Y", "Y", "Y", "Y", "N", "N", "N", "N", "N", "N", "N", "N", "Ga", "Ga", "Ga", "Y", "Ga", "Ga", "Ga", "Ga", "N", "N", "N", "N", "N", "N", "N", "N", "Ga", "Ga", "Ga", "Ga", "Ga", "Ga", "Ga", "Ga", "N", "N", "N", "N", "N", "N", "N", "N", "Ga", "Ga", "Ga", "Ga", "Ga", "Ga", "Ga", "Ga", "N", "N", "N", "N", "N", "N", "N", "N", "Ga", "Ga", "Ga", "Ga", "Ga", "Ga", "Ga", "Ga", "N", "N", "N", "N", "N", "N", "N", "N", "Ga", "Ga", "Ga", "Ga", "Ga", "Ga", "Ga", "Ga", "N", "N", "N", "N", "N", "N", "N", "N", "Ga", "Ga", "Ga", "Ga", "Ga", "Ga", "Ga", "Ga", "N", "N", "N", "N", "N", "N", "N", "N", "Ga", "Ga", "Ga", "Ga", "Ga", "Ga", "Ga", "Ga", "Ga", "N", "Ga", "N", "Ga", "N", "N", "N", "Ga", "Ga", "N", "Ga", "Ga", "N", "N", "Ga", "N", "Y", "N", "N", "Y", "N", "Y", "Y", "Y", "Y", "Ni", "Ni", "Ni", "Ni", "Ni", "Ni", "Y", "Y", "Y", "Y", "Y", "Y", "Ni", "Ni", "Ni", "Ni", "Ni", "Ni", "Y", "Y", "Y", "Y", "Y", "Y"], "cartesian_positions_angstrom": [[-7.963, 4.937, -14.749], [-12.198, 4.956, -14.718], [-3.77, 4.948, -14.648], [-5.858, 0.811, -14.35], [-10.053, 0.851, -14.347], [-1.632, 0.947, -14.327], [-1.598, 3.869, -13.138], [-10.065, 3.896, -13.07], [-5.916, 3.813, -12.968], [-12.208, 1.189, -12.658], [-3.8, 1.162, -12.571], [-7.862, 0.949, -12.577], [-11.423, 2.833, -11.03], [-9.529, 5.224, -10.982], [-7.783, 2.68, -10.984], [-6.35, 5.444, -10.856], [-4.73, 2.748, -10.826], [-1.674, 2.87, -10.778], [-0.041, 0.109, -10.695], [-3.197, 0.084, -10.647], [-11.252, 4.576, -10.185], [-7.912, 4.455, -10.172], [-6.267, 1.783, -10.132], [-9.674, 1.787, -10.151], [-4.744, 4.58, -10.1], [-1.617, 4.686, -10.06], [-0.15, 1.968, -10.028], [-3.156, 1.942, -9.96], [-7.971, 4.563, -8.174], [-11.155, 4.595, -8.173], [-6.37, 1.819, -8.155], [-4.784, 4.59, -8.125], [-0.003, 1.881, -8.09], [-1.593, 4.623, -8.088], [-3.184, 1.867, -8.042], [-9.574, 1.827, -7.952], [-6.384, 5.501, -7.505], [-12.743, 0.014, -7.494], [-3.197, 0.002, -7.466], [-4.802, 2.763, -7.457], [-9.558, 5.48, -7.462], [-7.953, 2.742, -7.454], [-1.594, 2.798, -7.422], [-11.165, 2.783, -7.419], [-9.561, -0.024, -5.506], [-11.168, 2.77, -5.48], [-6.381, -0.004, -5.535], [-7.955, 2.758, -5.501], [-3.194, 0.001, -5.508], [-4.79, 2.761, -5.507], [0.007, 0.007, -5.526], [-1.595, 2.769, -5.484], [-11.163, 4.608, -4.86], [-0.003, 1.841, -4.863], [-7.964, 4.596, -4.867], [-9.561, 1.834, -4.885], [-4.788, 4.603, -4.873], [-6.374, 1.831, -4.868], [-1.592, 4.615, -4.87], [-3.194, 1.843, -4.87], [-11.16, 4.602, -2.917], [0.0, 1.841, -2.917], [-7.971, 4.602, -2.917], [-9.565, 1.841, -2.917], [-4.783, 4.602, -2.917], [-6.377, 1.841, -2.917], [-1.594, 4.602, -2.917], [-3.188, 1.841, -2.917], [-9.565, 0.0, -2.277], [-11.16, 2.761, -2.277], [-6.377, 0.0, -2.277], [-7.971, 2.761, -2.277], [-3.188, 0.0, -2.277], [-4.783, 2.761, -2.277], [0.0, 0.0, -2.277], [-1.594, 2.761, -2.277], [-9.565, 0.0, -0.32], [-11.16, 2.761, -0.32], [-6.377, 0.0, -0.32], [-7.971, 2.761, -0.32], [-3.188, 0.0, -0.32], [-4.783, 2.761, -0.32], [0.0, 0.0, -0.32], [-1.594, 2.761, -0.32], [-11.16, 4.602, 0.32], [0.0, 1.841, 0.32], [-7.971, 4.602, 0.32], [-9.565, 1.841, 0.32], [-4.783, 4.602, 0.32], [-6.377, 1.841, 0.32], [-1.594, 4.602, 0.32], [-3.188, 1.841, 0.32], [-11.16, 4.602, 2.277], [0.0, 1.841, 2.277], [-7.971, 4.602, 2.277], [-9.565, 1.841, 2.277], [-4.783, 4.602, 2.277], [-6.377, 1.841, 2.277], [-1.594, 4.602, 2.277], [-3.188, 1.841, 2.277], [-9.565, 0.0, 2.917], [-11.16, 2.761, 2.917], [-6.377, 0.0, 2.917], [-7.971, 2.761, 2.917], [-3.188, 0.0, 2.917], [-4.783, 2.761, 2.917], [0.0, 0.0, 2.917], [-1.594, 2.761, 2.917], [-9.58, -0.022, 4.923], [-11.149, 2.749, 4.922], [-6.418, 0.027, 4.842], [-7.972, 2.748, 4.889], [-3.156, 0.01, 4.808], [-4.79, 2.804, 4.83], [0.003, -0.012, 4.914], [-1.577, 2.744, 4.851], [-11.171, 4.579, 5.638], [0.002, 1.833, 5.582], [-7.989, 4.576, 5.527], [-9.559, 1.824, 5.603], [-4.791, 4.646, 5.452], [-6.351, 1.877, 5.499], [-1.587, 4.567, 5.479], [-3.199, 1.867, 5.4], [-3.524, 5.352, 7.539], [-3.282, 1.734, 7.302], [-1.798, 2.596, 8.152], [-1.797, 4.474, 7.454], [-6.087, 5.378, 7.641], [-6.2, 1.789, 7.466], [-4.811, 4.603, 8.956], [-7.814, 4.507, 7.532], [-11.173, 2.644, 8.432], [-4.621, 2.655, 8.378], [-0.097, 1.804, 7.562], [-0.215, 5.463, 8.188], [-7.796, 2.597, 8.246], [-11.216, 4.577, 7.64], [-9.488, 1.806, 7.571], [-9.486, 5.466, 8.209], [-3.002, 2.419, 9.944], [-2.88, 4.723, 10.438], [-0.662, 5.43, 10.061], [-7.137, 2.492, 10.124], [-7.081, 4.727, 10.45], [-9.247, 5.41, 10.11], [-11.339, 4.701, 10.67], [-0.975, 1.783, 11.291], [-9.035, 1.838, 11.256], [-5.002, 2.066, 11.4], [-0.804, 4.704, 12.545], [-4.981, 4.828, 12.558], [-9.174, 4.77, 12.622], [-11.378, 0.539, 13.08], [-2.926, 0.521, 12.992], [-7.042, 0.493, 13.042], [-2.847, 3.382, 14.013], [-7.128, 3.36, 14.04], [-11.371, 3.343, 13.969], [-0.761, 0.577, 14.92], [-4.973, 0.641, 14.996], [-9.236, 0.586, 14.953], [-0.75, 3.248, 16.018], [-4.977, 3.297, 16.008], [-9.247, 3.26, 16.023], [-2.86, 1.923, 16.478], [-7.112, 1.884, 16.463], [-11.371, 1.895, 16.417], [-2.869, 4.625, 17.506], [-7.115, 4.591, 17.448], [-11.365, 4.609, 17.445], [-0.72, 1.897, 18.387], [-5.016, 1.918, 18.436], [-9.243, 1.89, 18.406]]}}], "notes_on_the_results": {"notes": ["the relaxation of cell 2 stopped before it had settled, so those values aren't a fully relaxed interface's", "a negative interface energy may mean that the two crystals gain by reacting, or may come from where a free chemical potential was put in its range. The barrier is that of the arrangements found, and another search could give a different one", "the search could add or remove atoms at the chemical potentials given, as if from a reservoir, and the interface energy includes what that gained; had the two crystals been their only source, with pure elements left over, the same cells would give 0.50 J/m², or less if those elements reacted in turn"]}, "run_times": ["structure search with the learned potential PET-MAD, 2 runs (162 to 174 atoms): 611 to 1,163 s each on 16 vCPUs (AMD EPYC, Intel Xeon).", "r²SCAN relaxation in our DFT code, 2 runs (162 to 174 atoms): 286 to 860 s each on 16 vCPUs (AMD EPYC).", "r²SCAN single point in our DFT code (162 atoms): 2,424 s on 16 vCPUs (Intel Xeon).", "r²SCAN single point in our DFT code (174 atoms): 267 s on 16 vCPUs (AMD EPYC)."]}